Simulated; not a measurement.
{"material": "AlN with Mg on 6.25% of the cation sites and Mo on 2.08% of the cation sites, stress-free", "wanted": "its permittivity, stiffness and piezoelectric constants", "series": ["AlN with 3n Mg on cation sites and n Mo on cation sites, in a cell of 48 formula units, stress-free: the number n changes"], "method": "Plane-wave PAW DFT in our DFT code, at 0 K, in a neutral periodic cell of 48 formula units, Al44Mg3MoN48, with a smooth cutoff centred at 570 eV (510 in HSE06). Structures were searched with the learned potential PET-MAD, and relaxed on the forces of r²SCAN+rVV10. The cations are in one fixed quasi-random arrangement. The cell's a and c are relaxed, and it keeps its hexagonal shape. Values in r²SCAN, PBEsol, LDA and HSE06 are each relaxed again in that functional, on its own lattice. Gaps are between the last filled and the first empty level on four k-points that include Γ, after a search for lower electronic states. Optical permittivities and Born charges are by perturbation theory, on k-points that our DFT code refines. The ions' harmonic response, the stiffness and the Berry phases are by finite differences on the k-point (¼, ¼, ¼), and in HSE06 on those four points.", "definitions": "Permittivities are relative and at fixed strain, stiffnesses are at fixed field, and piezoelectric constants are the proper ones. All are those of one domain, with no part from moving walls, hopping defects or a change of phase. Axis 3 is c, from a cation to the anion that it bonds along c, and the tensors are averaged about it. d33f = e33/C33 and e31f = e31 − e33·C13/C33 are a clamped film's, kt² = e33²/(e33² + ε₀·ε33·C33), and the sound speed is the longitudinal one at open circuit. The effective polar frequency is that at which one vibration with all the Born charges' strength would give the ions' part of the permittivity. The shifts are means along axis 3, for a field or a strain along it, and linearity is tested only there. Coordinations are Hoppe's effective ones.", "known_errors": ["Mean errors of r²SCAN+rVV10 against measurements at room temperature, with marks that were set beforehand: undoped wurtzites' stiffness, 5% on 15 values (mark 10%); undoped wurtzites' piezoelectric constants, 17% on 6 values (mark 20%); undoped wurtzites' static permittivity, 8% on 5 values (mark 15%); AlScN's stiffness, 5% on 14 values (mark 10%) and 8% on 6 changes with doping (mark 50%); AlScN's piezoelectric constants e, 10% on 11 values (mark 20%) and 22% on 2 changes with doping (mark 50%); AlScN's piezoelectric constants d, 13% on 7 values (mark 30%); d33 in wurtzite alloys other than AlScN, 57% on 4 values (mark 30%), which misses; their gain in d33, 37% on 6 changes with doping (mark 50%); AlN alloys' coupling, 36% on 7 values (mark 30%) and 65% on 2 changes with doping (mark 50%), which misses; AlN alloys' sound speed, 6% on 5 values (mark 7%) and 20% on 3 changes with doping (mark 50%); AlN alloys' static permittivity, 19% on 8 values (mark 20%); wurtzites' optical permittivity, 12% on 11 values (mark 10%) and 37% on 5 changes with doping (mark 50%), which misses.", "For AlN and its alloys alone, the sizes were off by these amounts: static permittivity −35 to +15% (9 values); constants e −13 to +24% (14 values); constants d −22 to +28% (9 values); coupling −4 to +94% (7 values); stiffness −16 to +14% (19 values); optical permittivity −6 to −3% (3 values).", "Most alloys' measured values are films' or resonators', and laboratories differ by up to about half, so that error may not all be the method's. Strained films, GaN's piezoelectric constants and hosts other than AlN, GaN and ZnO weren't checked against measurements.", "Against denser k-meshes, in three alloys, the semilocal permittivities, stiffnesses and e33 moved by 0.2% at most, and the shears' e by under 2%.", "In 8 polar cells VASP, along our DFT code's patterns of shifts, differed on average by 12.6% in the ions' part of ε33, 1.2% in e33 and 0.3% in C33.", "In 12 nitride alloys, the standard deviation between two or three quasi-random arrangements was 0 to 8% in e33, 1 to 12% in d33f and 0 to 5% in ε33."], "phases": {"wurtzite": {"static_permittivity_33": {"r²SCAN+rVV10": 10.16, "r²SCAN": 10.18, "PBEsol": 10.95, "LDA": 10.69, "HSE06": 10.1}, "static_permittivity_11": {"r²SCAN+rVV10": 8.24, "r²SCAN": 8.27, "PBEsol": 8.81, "LDA": 8.6, "HSE06": 8.19}, "optical_permittivity_33": {"r²SCAN+rVV10": 4.72, "r²SCAN": 4.7, "PBEsol": 5.19, "LDA": 5.1, "HSE06": 4.53}, "optical_permittivity_11": {"r²SCAN+rVV10": 4.43, "r²SCAN": 4.41, "PBEsol": 4.82, "LDA": 4.74, "HSE06": 4.29}, "e33_C_per_m2": {"r²SCAN+rVV10": 1.67, "r²SCAN": 1.6, "PBEsol": 1.75, "LDA": 1.84, "HSE06": 1.64}, "e31_C_per_m2": {"r²SCAN+rVV10": -0.61, "r²SCAN": -0.59, "PBEsol": -0.65, "LDA": -0.68, "HSE06": -0.61}, "e15_C_per_m2": {"r²SCAN+rVV10": -0.29, "r²SCAN": -0.28, "PBEsol": -0.32, "LDA": -0.34, "HSE06": -0.3}, "d33_pm_per_V": {"r²SCAN+rVV10": 6.6, "r²SCAN": 6.3, "PBEsol": 7.8, "LDA": 7.9, "HSE06": 6.6}, "d31_pm_per_V": {"r²SCAN+rVV10": -2.5, "r²SCAN": -2.4, "PBEsol": -3.0, "LDA": -3.1, "HSE06": -2.6}, "d15_pm_per_V": {"r²SCAN+rVV10": -2.6, "r²SCAN": -2.4, "PBEsol": -3.1, "LDA": -3.1, "HSE06": -2.6}, "d33f_pm_per_V": {"r²SCAN+rVV10": 4.95, "r²SCAN": 4.76, "PBEsol": 5.68, "LDA": 5.74, "HSE06": 4.92}, "e31f_C_per_m2": {"r²SCAN+rVV10": -1.14, "r²SCAN": -1.09, "PBEsol": -1.26, "LDA": -1.33, "HSE06": -1.15}, "thickness_coupling_kt2_percent": {"r²SCAN+rVV10": 8.4, "r²SCAN": 7.8, "PBEsol": 9.3, "LDA": 10.1, "HSE06": 8.3}, "C33_GPa": {"r²SCAN+rVV10": 337, "r²SCAN": 337, "PBEsol": 308, "LDA": 321, "HSE06": 334}, "C11_GPa": {"r²SCAN+rVV10": 382, "r²SCAN": 381, "PBEsol": 354, "LDA": 371, "HSE06": 381}, "C12_GPa": {"r²SCAN+rVV10": 138, "r²SCAN": 135, "PBEsol": 134, "LDA": 141, "HSE06": 138}, "C13_GPa": {"r²SCAN+rVV10": 108, "r²SCAN": 105, "PBEsol": 107, "LDA": 113, "HSE06": 109}, "C44_GPa": {"r²SCAN+rVV10": 115, "r²SCAN": 115, "PBEsol": 104, "LDA": 108, "HSE06": 115}, "sound_speed_along_c_km_per_s": {"r²SCAN+rVV10": 10.52, "r²SCAN": 10.51, "PBEsol": 10.15, "LDA": 10.28, "HSE06": 10.47}, "gap_eV": {"r²SCAN+rVV10": 1.48, "r²SCAN": 1.49, "PBEsol": 1.29, "LDA": 1.26, "HSE06": 2.5}, "lattice_constants_A": {"r²SCAN+rVV10": [3.129, 4.985], "r²SCAN": [3.133, 4.993], "PBEsol": [3.138, 4.994], "LDA": [3.114, 4.953], "HSE06": [3.13, 4.982]}, "what_explains_them_in_r²SCAN+rVV10": {"c_over_a": 1.593, "mean_u": 0.3833, "least_and_most_buckling_of_a_column_A": [0.46, 0.62], "volume_per_cation_site_A3": 21.14, "density_g_per_cm3": 3.32, "by_element": {"Al": {"coordination": 3.9, "bond_A": 1.889, "bader_charge_e": 2.5, "born_charge_11_33_e": [2.56, 2.71], "shift_against_N_pm_per_MV_per_cm": 0.22, "shift_against_N_pm_per_percent_of_strain": 0.94}, "Mg": {"coordination": 3.9, "bond_A": 2.03, "bader_charge_e": 1.69, "born_charge_11_33_e": [1.78, 2.05], "shift_against_N_pm_per_MV_per_cm": 0.3, "shift_against_N_pm_per_percent_of_strain": 1.35}, "Mo": {"coordination": 4.0, "bond_A": 1.868, "bader_charge_e": 2.28, "born_charge_11_33_e": [3.34, 4.48], "shift_against_N_pm_per_MV_per_cm": 0.29, "shift_against_N_pm_per_percent_of_strain": 2.51}, "N": {"coordination": 3.9, "bond_A": 1.896, "bader_charge_e": -2.44, "born_charge_11_33_e": [-2.53, -2.71]}}, "effective_polar_frequency_11_33_per_cm": [654, 585], "ions'_part_of_the_permittivity_33": {"linear": 5.44, "between fields of ±1 MV/cm": 5.43}, "with_the_ions_clamped": {"e33_C_per_m2": -0.43, "C33_GPa": 453}, "ions'_part_of_e33_C_per_m2": {"linear": 2.09, "between strains of ±0.5%": 2.09}}}}, "changes": {"from": "AlN, stress-free", "the wurtzite phase's static permittivity along c": {"r²SCAN+rVV10": 1.01, "r²SCAN": 1.01, "PBEsol": 1.16, "LDA": 1.16, "HSE06": 0.95, "methods_agree_on_the_sign": "yes"}, "the wurtzite phase's e33, in C/m²": {"r²SCAN+rVV10": 0.16, "r²SCAN": 0.14, "PBEsol": 0.16, "LDA": 0.2, "HSE06": 0.11, "methods_agree_on_the_sign": "yes"}, "the wurtzite phase's d33 with its plane clamped, in pm/V": {"r²SCAN+rVV10": 1.03, "r²SCAN": 0.95, "PBEsol": 1.2, "LDA": 1.31, "HSE06": 0.9, "methods_agree_on_the_sign": "yes"}, "the wurtzite phase's thickness coupling kt², in %": {"r²SCAN+rVV10": 1.6, "r²SCAN": 1.4, "PBEsol": 1.7, "LDA": 2.2, "HSE06": 1.2, "methods_agree_on_the_sign": "yes"}, "the wurtzite phase's C33, in GPa": {"r²SCAN+rVV10": -47, "r²SCAN": -47, "PBEsol": -46, "LDA": -50, "HSE06": -47, "methods_agree_on_the_sign": "yes"}}, "r²SCAN+rVV10_structure_of_the_wurtzite_phase": {"cell_A": [[9.387, 0.0, 0.0], [0.0, 10.839, 0.0], [0.0, 0.0, 9.971]], "fractional_positions": {"Al": "0.9997 0.0000 0.0011; 0.1654 0.2496 0.0023; 0.0010 0.1655 0.2515; 0.1631 0.4156 0.2522; 0.9991 0.9982 0.4988; 0.1649 0.2508 0.4978; 0.0002 0.1648 0.7496; 0.1593 0.4134 0.7529; 0.9997 0.5017 0.0018; 0.1649 0.7506 0.0020; 0.9998 0.6683 0.2505; 0.1644 0.9156 0.2508; 0.9987 0.5000 0.4979; 0.1651 0.7520 0.4971; 0.0006 0.6678 0.7504; 0.1663 0.9169 0.7509; 0.3328 0.9982 0.0015; 0.5002 0.2419 0.0048; 0.3306 0.1669 0.2515; 0.5022 0.4145 0.2518; 0.5009 0.2478 0.4876; 0.3246 0.1607 0.7534; 0.3262 0.5044 0.0061; 0.4992 0.7517 0.0019; 0.3334 0.6721 0.2518; 0.4999 0.9161 0.2508; 0.5014 0.7523 0.4990; 0.3323 0.6764 0.7522; 0.4989 0.9190 0.7515; 0.6677 0.9980 0.0015; 0.8346 0.2491 0.0025; 0.6683 0.1646 0.2503; 0.8336 0.4146 0.2499; 0.6680 0.9970 0.4982; 0.8341 0.2488 0.4981; 0.6743 0.1611 0.7520; 0.8412 0.4130 0.7521; 0.6750 0.5033 0.0043; 0.8361 0.7521 0.0020; 0.8354 0.9168 0.2504; 0.6702 0.5005 0.4898; 0.8339 0.7503 0.4998; 0.6678 0.6761 0.7503; 0.8349 0.9172 0.7500", "Mg": "0.3326 0.9983 0.4961; 0.3312 0.5017 0.4854; 0.6661 0.6688 0.2501", "Mo": "0.5001 0.4157 0.7457", "N": "0.0001 0.0023 0.1898; 0.1652 0.2505 0.1902; 0.9989 0.1651 0.4424; 0.1531 0.4121 0.4389; 0.0000 0.0003 0.6915; 0.1661 0.2505 0.6921; 0.9999 0.1672 0.9400; 0.1664 0.4169 0.9419; 0.9985 0.5001 0.1904; 0.1657 0.7487 0.1899; 0.9987 0.6649 0.4422; 0.1533 0.9123 0.4368; 0.9998 0.5004 0.6914; 0.1658 0.7499 0.6911; 0.0004 0.6658 0.9398; 0.1653 0.9161 0.9425; 0.3317 0.0017 0.1924; 0.4999 0.2481 0.1913; 0.3323 0.1784 0.4385; 0.5125 0.4117 0.4427; 0.3326 0.9995 0.7030; 0.4994 0.2493 0.6934; 0.3329 0.1682 0.9425; 0.4996 0.4156 0.9354; 0.3338 0.4991 0.1948; 0.4893 0.7558 0.1855; 0.3334 0.6793 0.4397; 0.5127 0.9127 0.4374; 0.3356 0.4990 0.7041; 0.4994 0.7516 0.6940; 0.3324 0.6662 0.9403; 0.5013 0.9177 0.9417; 0.6680 0.0006 0.1901; 0.8347 0.2482 0.1920; 0.6683 0.1648 0.4421; 0.8336 0.4152 0.4423; 0.6672 0.9998 0.6913; 0.8331 0.2500 0.6909; 0.6671 0.1671 0.9406; 0.8345 0.4158 0.9399; 0.6666 0.4879 0.1871; 0.8445 0.7561 0.1875; 0.6680 0.6651 0.4576; 0.8337 0.9163 0.4419; 0.6667 0.4991 0.6959; 0.8357 0.7512 0.6928; 0.6673 0.6665 0.9406; 0.8336 0.9178 0.9395"}}, "run_times": ["one phase's search with PET-MAD, and its r²SCAN+rVV10 relaxations in our DFT code, 2 runs (96 atoms): 141 to 240 s each on 8 vCPUs (Intel Xeon).", "r²SCAN+rVV10 relaxations and responses to fields and strains, for 1 phase, in our DFT code (96 atoms): 1,578 s on 16 vCPUs (Intel Xeon).", "the phases relaxed again in r²SCAN, in our DFT code, with steps from PET-MAD (96 atoms): 52 s on 8 vCPUs (Intel Xeon).", "r²SCAN relaxations and responses to fields and strains, for 1 phase, in our DFT code (96 atoms): 438 s on 16 vCPUs (AMD EPYC).", "the phases relaxed again in PBEsol, in our DFT code, with steps from PET-MAD (96 atoms): 40 s on 8 vCPUs (Intel Xeon).", "PBEsol relaxations and responses to fields and strains, for 1 phase, in our DFT code (96 atoms): 238 s on 16 vCPUs (AMD EPYC 9R45).", "the phases relaxed again in LDA, in our DFT code, with steps from PET-MAD (96 atoms): 35 s on 8 vCPUs (Intel Xeon).", "LDA relaxations and responses to fields and strains, for 1 phase, in our DFT code (96 atoms): 612 s on 16 vCPUs (Intel Xeon).", "HSE06 relaxations and responses to fields and strains, for 1 phase, in our DFT code (96 atoms): 9,041 s on 16 vCPUs (Intel Xeon)."]}